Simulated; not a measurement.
{"material": "amorphous Ge₃₅Te₃₆Se₂₉", "family": "infrared chalcogenide glasses", "design": {"base": "Ge", "second": "Te", "second_percent": 36, "third": "Se", "third_percent": 29, "fourth": null, "fourth_percent": 0}, "nominal_atomic_percent": {"Ge": 35.0, "Se": 29.0, "Te": 36.0}, "method": "One cell of this glass, which learned potentials quenched from the melt and DFT then relaxed. One cell's values scatter about the glass's. The melts were cooled under a load, which was chosen to bring six trial glasses near their measured densities. So fast a quench leaves more disorder than a real glass has, and the composition may really crystallise or unmix. VASP then calculated the cells in r²SCAN+rVV10 at one k-point, without spin. A cell counts as relaxed if no force is over 0.15 eV/Å. A learned potential proposes how the ions follow a strain or a field, and directions in which it slides are pinned. That can leave one cell's modulus a fifth too high. The moduli are Voigt's averages, an upper bound. Neighbours are counted within 0.4 Å of the sum of their covalent radii but not across four-membered rings, and their means are over the atoms. The mean bond length averages each kind of bond's median. The formation energy is from the elements' crystals and molecules, whose runs had their own cutoff and k-meshes, with no correction. The electrons' responses are plain r²SCAN's. The spectrum is of independent electrons on a finer mesh, with the empty bands raised by HSE06's shift. Tauc's line is fitted where α is 100,000 to 400,000 per cm. The index is at 1550 nm, from that spectrum alone. The index leaves out the defects' absorption, below the Tauc gap or under 0.25 eV in r²SCAN. A nearly gapless cell's index can be a fifth from the others'.", "check_against_measurements": {"summary": "Against measurements on chalcogenide films and glasses, this method's mean error, and its root-mean-square error in a change, were: density 3% low and 4% (32 cases, and 1 with no value); Young's modulus 14% low and 20% (32 cases); index 7% high and 11% (18 cases); dielectric constant κ 4% high and 24% (8 cases, and 2 with no value); Tauc gap 22% low and 29% (27 cases). Over amorphous materials of all sorts, they were 1% high and 2% for 50 bond lengths, and 1% high and 13% for 53 coordination numbers. Between like materials the Tauc gap did no better than predicting no change. There were too few cases to judge dielectric constant κ. No formation energy or thermal conductivity was compared.", "properties": {"density": {"bar": "met", "least_change_taken_as_resolved": "10%"}, "Young's modulus": {"bar": "missed, with an error in a change of 20%, against a bar of 13% and 44% for predicting no change", "least_change_taken_as_resolved": "22%"}, "refractive index": {"bar": "missed, with an error in a change of 11%, against a bar of 3.5% and 22% for predicting no change", "least_change_taken_as_resolved": "13%"}, "mean bond length": {"bar": "missed, with an error in a change of 2.7% among films, against a bar of 2% and 22% for predicting no change", "least_change_taken_as_resolved": "4%"}, "mean coordination number": {"bar": "missed, with an error in a change of 13% (15% among films), against a bar of 10% and 69% for predicting no change", "least_change_taken_as_resolved": "17%"}}, "failed": {"Tauc gap, between like materials": "an error in a change of 29%, against a bar of 9% and 24% for predicting no change"}}, "atoms_in_the_cell": {"Ge": 35, "Se": 29, "Te": 36}, "density_g_per_cm3": 4.959, "youngs_modulus_gpa": 21.943, "mean_coordination": 2.74, "mean_bond_length_angstrom": 2.554, "formation_energy_ev_per_atom": -0.052, "static_dielectric_constant": 16.582, "refractive_index": 3.426, "tauc_gap_ev": 0.888, "bulk_modulus_gpa": 15.08, "shear_modulus_gpa": 8.725, "electronic_dielectric_constant": 10.246, "hse06_gap_between_levels_at_gamma_ev": 0.936, "failures": [], "structure_from_the_learned_potential": {"cubic_cell_side_angstrom": 14.611, "positions_angstrom": {"Ge": [[13.131, 2.988, 4.592], [2.04, 1.305, 0.557], [7.05, 11.462, 6.118], [3.54, 8.895, 7.061], [10.867, 1.643, 0.185], [14.518, 2.381, 14.371], [13.98, 8.726, 3.116], [7.429, 11.562, 1.706], [3.513, 3.9, 2.274], [0.882, 7.883, 9.892], [13.289, 4.662, 8.033], [0.519, 5.659, 3.906], [14.161, 12.31, 4.315], [4.959, 3.4, 6.538], [2.474, 0.391, 7.948], [7.483, 4.417, 9.937], [4.741, 4.433, 13.78], [0.383, 1.385, 10.568], [8.423, 5.929, 13.27], [10.944, 0.689, 4.463], [12.474, 13.189, 11.496], [7.397, 8.948, 3.753], [10.368, 7.036, 12.052], [5.473, 7.084, 11.717], [6.255, 1.369, 0.267], [6.493, 7.201, 7.065], [7.97, 2.395, 7.491], [3.891, 12.731, 0.386], [12.71, 9.86, 12.86], [10.756, 10.655, 4.01], [5.288, 10.638, 13.121], [12.037, 9.741, 10.538], [14.08, 5.519, 11.865], [11.238, 4.0, 14.046], [3.921, 7.293, 2.925]], "Se": [[13.121, 7.89, 9.568], [5.814, 9.679, 7.501], [4.759, 9.307, 11.213], [0.599, 3.189, 12.2], [12.992, 0.596, 14.463], [4.182, 10.335, 0.634], [0.715, 7.286, 1.852], [7.178, 6.783, 10.052], [1.653, 13.54, 0.743], [0.758, 5.474, 9.49], [9.231, 13.863, 5.344], [3.18, 5.266, 4.215], [3.873, 5.402, 11.506], [9.297, 4.171, 8.424], [11.831, 7.848, 13.776], [2.413, 2.105, 9.564], [11.338, 2.323, 6.135], [2.639, 5.042, 0.413], [6.47, 7.143, 13.905], [9.873, 8.708, 10.416], [6.012, 2.712, 8.995], [9.636, 5.349, 0.629], [4.318, 12.762, 12.651], [6.004, 10.9, 3.878], [12.1, 11.852, 9.502], [7.124, 2.815, 5.358], [2.282, 1.948, 2.813], [8.354, 9.033, 1.66], [3.512, 13.084, 8.981]], "Te": [[5.901, 13.831, 8.394], [1.709, 9.998, 8.579], [9.911, 2.193, 2.545], [11.377, 4.607, 11.389], [11.056, 0.757, 11.173], [3.943, 1.686, 13.412], [0.159, 10.994, 2.191], [12.231, 6.789, 6.311], [9.329, 0.039, 13.511], [7.78, 3.548, 12.358], [7.887, 10.889, 13.375], [9.132, 0.038, 7.811], [11.423, 8.568, 2.629], [3.941, 0.983, 5.912], [12.43, 11.204, 5.891], [0.123, 14.075, 7.377], [6.296, 6.726, 4.281], [9.869, 12.572, 2.508], [0.635, 10.22, 13.14], [0.228, 7.924, 5.563], [8.26, 11.927, 10.868], [5.471, 14.032, 1.974], [1.621, 7.75, 12.441], [12.075, 5.38, 3.941], [13.339, 0.047, 3.527], [12.974, 1.616, 8.998], [9.075, 9.516, 5.732], [13.524, 4.662, 0.552], [1.705, 12.4, 5.737], [11.568, 12.012, 13.681], [3.957, 6.476, 7.72], [6.044, 3.473, 1.994], [7.101, 14.432, 10.84], [0.465, 13.644, 11.649], [2.844, 9.228, 4.553], [0.423, 3.66, 6.293]]}}, "structure_relaxed_by_dft": {"cubic_cell_side_angstrom": 14.669, "positions_angstrom": {"Ge": [[13.329, 3.029, 4.606], [1.993, 1.279, 0.59], [7.055, 11.495, 6.064], [3.492, 9.068, 6.839], [10.923, 1.676, 0.185], [14.564, 2.389, 14.452], [14.018, 8.674, 3.152], [7.392, 11.526, 1.644], [3.434, 3.86, 2.364], [1.332, 7.989, 9.788], [13.363, 4.748, 8.164], [0.4, 5.529, 3.76], [14.244, 12.262, 4.45], [5.39, 3.63, 6.488], [2.559, 0.608, 8.02], [7.621, 4.426, 9.908], [4.719, 4.413, 13.886], [0.505, 1.468, 10.8], [8.407, 5.946, 13.331], [11.12, 0.599, 4.512], [12.609, 13.241, 11.607], [7.391, 8.925, 3.744], [10.298, 7.069, 12.132], [5.511, 7.086, 11.764], [6.237, 1.343, 0.436], [6.289, 7.127, 7.103], [8.239, 2.295, 7.5], [3.874, 12.736, 0.361], [12.642, 9.853, 13.028], [10.773, 10.696, 3.961], [5.297, 10.667, 13.09], [12.082, 9.749, 10.686], [13.983, 6.293, 11.683], [11.299, 4.042, 14.145], [3.82, 7.271, 2.763]], "Se": [[13.424, 8.036, 9.722], [5.776, 9.692, 7.46], [4.839, 9.305, 11.155], [0.377, 3.302, 12.313], [13.032, 0.589, 14.586], [4.119, 10.326, 0.517], [0.673, 7.311, 1.783], [7.167, 6.778, 10.026], [1.649, 13.551, 0.788], [0.716, 5.53, 9.693], [9.284, 13.899, 5.348], [3.032, 5.344, 4.213], [3.877, 5.421, 11.619], [9.499, 4.113, 8.481], [11.496, 8.006, 14.007], [2.541, 2.171, 9.786], [11.592, 2.132, 6.229], [2.582, 4.92, 0.44], [6.46, 7.166, 13.982], [9.958, 8.648, 10.375], [6.182, 2.748, 8.884], [9.595, 5.312, 0.642], [4.384, 12.842, 12.692], [6.016, 10.899, 3.818], [12.294, 11.831, 9.622], [7.425, 2.656, 5.352], [2.259, 1.863, 2.867], [8.423, 8.973, 1.688], [3.632, 13.267, 8.824]], "Te": [[6.052, 13.88, 8.313], [1.537, 10.384, 8.01], [10.021, 2.118, 2.601], [11.373, 4.682, 11.548], [11.144, 0.724, 11.216], [3.966, 1.654, 13.556], [0.158, 10.966, 2.288], [12.308, 6.868, 6.408], [9.402, 0.11, 13.454], [7.723, 3.599, 12.35], [7.915, 10.901, 13.321], [9.336, 14.577, 7.824], [11.435, 8.471, 2.757], [3.883, 1.41, 5.948], [12.411, 11.225, 5.935], [0.123, 14.387, 7.478], [6.178, 6.741, 4.287], [9.778, 12.59, 2.446], [0.526, 10.155, 13.264], [0.254, 7.722, 5.528], [8.245, 11.972, 10.842], [5.431, 13.971, 2.045], [1.739, 7.773, 12.516], [11.831, 5.283, 4.216], [13.319, 14.406, 3.326], [13.252, 1.658, 9.081], [9.071, 9.558, 5.71], [13.535, 4.594, 0.716], [1.794, 12.434, 5.925], [11.655, 12.095, 13.799], [3.689, 6.7, 7.798], [5.976, 3.46, 2.172], [7.117, 14.532, 10.788], [0.537, 13.716, 11.751], [2.816, 9.266, 4.342], [0.466, 3.852, 6.415]]}}, "run_times": ["melt and quench on a learned NEP in LAMMPS, and an anneal on PET-MAD-S 1.6, 6 runs (100 atoms): 683 to 1,253 s each on 4 vCPUs (AMD EPYC, Intel Xeon).", "r²SCAN+rVV10 relaxation in VASP, 6 runs (100 atoms): 348 to 1,415 s each on 16 vCPUs (AMD EPYC, Intel Xeon).", "r²SCAN response to a field in VASP, 3 runs (100 atoms): 1,481 to 2,305 s each on 16 vCPUs (AMD EPYC, Intel Xeon).", "r²SCAN+rVV10 force constants in VASP, 3 runs (100 atoms): 511 to 650 s each on 16 vCPUs (AMD EPYC).", "r²SCAN+rVV10 elastic constants in VASP, 6 runs (100 atoms): 825 to 995 s each on 16 vCPUs (AMD EPYC, Intel Xeon).", "HSE06 levels in VASP, 4 runs (100 atoms): 166 to 226 s each on 16 vCPUs (AMD EPYC, Intel Xeon).", "r²SCAN optical spectrum in VASP, 4 runs (100 atoms): 501 to 666 s each on 16 vCPUs (AMD EPYC, Intel Xeon).", "r²SCAN response to a field in VASP, with no result: 152 s on 16 vCPUs (AMD EPYC)."]}